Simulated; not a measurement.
{"formula": "CaAcAgTe3", "space_group": "P2_1/m", "property": "Bader charges", "method": {"name": "r²SCAN+rVV10, with Bader's analysis of the density", "program": "our DFT code", "known_error": "In our tests on over 100 crystals, our DFT code's and VASP's mean charges of an element differed by 0.01 e in the median, and by about 0.3 e at most, in perchlorates, where our DFT code's match a calculation with all the electrons."}, "notes": ["Sites are numbered by element in the order of the structure's list, and are given only where an element's atoms differ by 0.05 e or more.", "A Bader charge is not an oxidation state: in a salt it's usually smaller, and in an alloy it also counts how the atoms share the space.", "Our own script averages the atoms' charges, and gives any maximum of the density on a bond between two like atoms of a non-metal or metalloid to those atoms.", "The values leave out spin–orbit coupling.", "The remaining notes are on the crystal's structure and ground state.", "r²SCAN+rVV10 puts Cu's and Ag's filled d levels too high, so such a compound's gap is typically 0.6 to 1.1 eV too narrow, and can close.", "With spin–orbit coupling a gap in r²SCAN+rVV10 is usually too narrow, so it needn't be nearer the real one than the gap without."], "values": {"mean_charges_e": {"Ag": 0.04, "Ca": 1.47, "Ac": 1.91, "Te": -1.14}, "charges_of_unlike_sites_e": {"Te1": -1.21, "Te2": -1.36, "Te3": -0.85}, "mean_basin_volumes_Å3": {"Ag": 21.3, "Ca": 14.5, "Ac": 27.1, "Te": 44.1}}, "structure": {"cell": {"a": 9.079, "b": 4.47, "c": 9.881, "beta": 103.24}, "sites": [["Ag", "2e", 0.0786, 0.25, 0.0779], ["Ca", "2e", 0.6677, 0.25, 0.6609], ["Ac", "2e", 0.1873, 0.25, 0.7414], ["Te", "2e", 0.093, 0.25, 0.3696], ["Te", "2e", 0.5739, 0.25, 0.3353], ["Te", "2e", 0.7505, 0.25, 0.9899]], "relaxed_in": "r²SCAN+rVV10", "starting_structure": "a calculated one from the Alexandria database"}, "ground_state": {"method": "r²SCAN+rVV10", "program": "our DFT code", "energy_above_hull_meV_per_atom": 21, "magnetic_order": "none"}, "run_times": {"this_property": ["Our DFT code, r²SCAN+rVV10 single point with Bader charges (12 atoms, 100 k-points): 15 s on 16 vCPUs (AMD EPYC)."]}}